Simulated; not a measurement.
{"guest": "S", "face": "hexagonal MoSi₂(10-11)", "about": "S on the face and between the atoms under it. That bears on whether it gathers at the face of a growing film of MoSi2, or is buried in it. The face was cut from the crystal with a = 4.61, c = 6.60 Å, with Si outermost.", "coverage": "1 S atom in the cell, or 1.4 on each nm²", "method": "Plane-wave PAW DFT in VASP 6.6.1, with its usual datasets at 450 eV. rev-vdW-DF2 made the structures, from the proposals of the learned potential PET-MAD. RPBE, BEEF-vdW and r²SCAN+rVV10 are single points on those, with all lengths scaled to each one's own lattice. The face is an ideal one, in a small cell with no other defect, and energies are electronic unless they say otherwise. The slab is Mo18Si40, 10.2 Å thick with its lowest 18 atoms held, in a cell of 0.71 nm² by 23.8 Å. Its k-mesh is 3×3 for structures and 4×4 shifted for energies, which are extrapolated from a Gaussian smearing of 0.2 eV, and have a dipole correction. The slab's runs have no spin, and each state was tested for a magnet from one start in rev-vdW-DF2. Against rev-vdW-DF2's, lengths are +0.5% in RPBE, +0.0% in BEEF-vdW, -0.5% in r²SCAN+rVV10. A depth is measured from the surface that a ball of radius 4 Å traces as it rolls over the film's nuclei. An atom is on the face where that is negative, shallow down to 2.15 Å, and deep from there to 4.3 Å.", "search": "PET-MAD relaxed 224 starts of the atom, on the face and under it, and found 24 minima that leave the other atoms on their sites. DFT relaxed the lowest few of each zone, and also started in up to three shallow holes where PET-MAD has no minimum. A zone's state is the lowest that ended there. Any structure in which whole planes of the film had slid was set aside, even if lower, since these values are for the unfaulted film. PET-MAD then tried 29 bands between near minima, and 48 pushes of the atom. A top is the highest saddle that DFT converged on the lowest route that was found between two states, and was followed down on both sides. A route may begin at any site on the face whose depth is less than −0.8 Å, since moves along the face are taken to be easier. A lower state or route may exist, and a hop this near the face needn't have the bulk's barrier. Last, as a test, each buried state with a film atom over 0.6 Å off its clean site was shaken at random, by about 0.08 Å an atom, and relaxed again. One such shake can miss an unstable state.", "known_errors": ["Our check against measurements, mostly quoted ones, had only lone atoms in pure metals, with no halogen and only two on a lattice site. It added the interstitials' zero-point energies. For the deepest H's energy against the enthalpy of solution in the bulk, in 14 cases (H), rev-vdW-DF2 was off by a mean 0.11 eV (24% of their mean size), and by 21% in the changes between them, which met our mark. The first figure is 42% in RPBE, 52% in BEEF-vdW and 23% in r²SCAN+rVV10. For the face's state against the deepest, beside the enthalpy of segregation, in 15 cases (C, S, Si and H), rev-vdW-DF2 was off by a mean 0.29 eV (23% of their mean size), and by 56% in the changes between them, which missed our mark. The first figure is 25% in RPBE, 25% in BEEF-vdW and 30% in r²SCAN+rVV10. Those on a lattice site were off by 0.70 eV (50%) and 0.75 eV (79%), against measurements that we had marked beforehand as weak.", "For the barriers against measured ones, most of which are of diffusion in the bulk and were set beside the inner hop's, in 15 cases (C, H, N and O), rev-vdW-DF2 was off by a mean 0.24 eV (18% of their mean size), and by 34% in the changes between them, which missed our mark. The first figure is 17% in RPBE, 19% in BEEF-vdW and 19% in r²SCAN+rVV10.", "In random samples, the differences between a case's states and tops moved by a mean 0.01 eV (1% of their mean size) and at most 0.10 eV, in 174 cases, with two more k-points each way in rev-vdW-DF2. Lone atoms' formation energies then moved by a mean 0.01 eV (1% of their mean size) and at most 0.14 eV, in 171 cases. The Bader charges' grid wasn't tested.", "Our DFT code, a second code with its own datasets, differed on the energies between states and tops by a mean 0.02 eV (1% of their mean size) and at most 0.14 eV, in 122 cases, and in r²SCAN+rVV10 by a mean 0.02 eV (1% of their mean size) and at most 0.15 eV, in 122 cases. It didn't repeat the formation energies.", "On lattice sites, a larger slab moved those differences in rev-vdW-DF2 by a mean 0.11 eV (13% of their mean size) and at most 0.53 eV, in 18 cases, and the formation energies by a mean 0.09 eV (5% of their mean size) and at most 0.59 eV, in 20 cases.", "Between the atoms, a larger slab moved those differences in rev-vdW-DF2 by a mean 0.08 eV (4% of their mean size) and at most 0.37 eV, in 9 cases, and the formation energies by a mean 0.05 eV (4% of their mean size) and at most 0.20 eV, in 9 cases.", "With three times the starts, on the same potential, 1 of 119 states and 1 of 15 tops were new or over 0.05 eV lower."], "states": {"on the face": {"formation_energy_eV": {"from": "H2S less H2, in the gas", "rev-vdW-DF2": -1.62, "RPBE": -1.15, "BEEF-vdW": -1.47, "r²SCAN+rVV10": -1.6, "range": "0.47 eV, 32% of their mean size", "signs": "agree"}, "in_rev-vdW-DF2": {"depth_Å": -1.83, "height_over_the_clean_face's_outermost_atoms_Å": 0.98, "nearest_neighbours_Å": {"Si": [2.24, 2.26], "Mo": [2.52]}, "bader_charge_e": -1.07, "largest_move_of_a_film_atom_Å": 0.4, "strain_energy_of_the_film_without_its_guests_on_the_structures_mesh_eV": 0.38, "wavenumbers_cm-1": "199 245 311", "it_and_its_neighbours_Å": "S 0.00 0.00 0.98; Si -1.72 1.17 0.15; Si 1.53 0.60 -0.56; Mo -0.26 -1.21 -1.21"}}, "shallow": {"formation_energy_eV": {"from": "H2S less H2, in the gas", "rev-vdW-DF2": 3.52, "RPBE": 4.17, "BEEF-vdW": 3.95, "r²SCAN+rVV10": 3.97, "range": "0.65 eV, 17% of their mean size", "signs": "agree"}, "energy_over_that_on_the_face_eV": {"rev-vdW-DF2": 5.13, "RPBE": 5.32, "BEEF-vdW": 5.41, "r²SCAN+rVV10": 5.57, "range": "0.44 eV, 8% of their mean size", "signs": "agree"}, "in_rev-vdW-DF2": {"depth_Å": 1.93, "height_over_the_clean_face's_outermost_atoms_Å": -2.52, "nearest_neighbours_Å": {"Mo": [2.25, 2.64, 2.66], "Si": [2.27, 2.28, 2.32]}, "bader_charge_e": -1.27, "largest_move_of_a_film_atom_Å": 1.3, "strain_energy_of_the_film_without_its_guests_on_the_structures_mesh_eV": 4.03, "wavenumbers_cm-1": "190 274 439", "it_and_its_neighbours_Å": "S 0.00 0.00 -2.52; Mo 0.09 -0.84 -0.44; Si -0.05 2.24 -2.87; Si 1.44 -0.08 -4.29; Si -2.14 0.19 -3.40; Mo 2.28 1.32 -2.29; Mo -0.51 -1.78 -4.43"}}, "deep": {"formation_energy_eV": {"from": "H2S less H2, in the gas", "rev-vdW-DF2": 5.48, "RPBE": 6.1, "BEEF-vdW": 5.95, "r²SCAN+rVV10": 6.21, "range": "0.73 eV, 12% of their mean size", "signs": "agree"}, "energy_over_that_on_the_face_eV": {"rev-vdW-DF2": 7.1, "RPBE": 7.26, "BEEF-vdW": 7.41, "r²SCAN+rVV10": 7.81, "range": "0.71 eV, 10% of their mean size", "signs": "agree"}, "in_rev-vdW-DF2": {"depth_Å": 3.18, "height_over_the_clean_face's_outermost_atoms_Å": -4.16, "nearest_neighbours_Å": {"Si": [2.07, 2.43, 2.45], "Mo": [2.18, 2.2]}, "bader_charge_e": -1.31, "largest_move_of_a_film_atom_Å": 0.98, "strain_energy_of_the_film_without_its_guests_on_the_structures_mesh_eV": 3.75, "wavenumbers_cm-1": "216 447 510", "it_and_its_neighbours_Å": "S 0.00 0.00 -4.16; Si 0.28 1.33 -2.60; Mo -1.30 0.49 -5.83; Mo 1.67 -1.41 -4.41; Si -1.10 -2.14 -4.53; Si 1.45 1.19 -5.73"}}}, "barriers": {"rates": "By transition-state theory for one atom, at kT/h over the highest in free energy of the top and the two states, with no tunnelling or count of equivalent paths. Only that atom vibrates, harmonically and as in rev-vdW-DF2, with modes under 50 cm⁻¹ raised to that. At a top it has the two modes across its own motion.", "°C": [200, 300, 400], "from the face to the shallow state": {"route": "PET-MAD's route has 3 saddles, of which DFT tried the highest 2. DFT tried the tops of 2 routes.", "inward": {"barrier_eV": {"rev-vdW-DF2": 5.18, "RPBE": 5.36, "BEEF-vdW": 5.46, "r²SCAN+rVV10": 5.69, "range": "0.51 eV, 9% of their mean size"}, "rev-vdW-DF2_zero_point_change_to_the_top_eV": -0.01, "rev-vdW-DF2_prefactor_at_300_°C_per_s": "3.8e+12", "log10_rate_constant_per_s": {"rev-vdW-DF2": [-42.6, -32.9, -26.2], "RPBE": [-44.5, -34.5, -27.5], "BEEF-vdW": [-45.5, -35.4, -28.2], "r²SCAN+rVV10": [-47.9, -37.4, -29.9], "range": [5.3, 4.5, 3.7]}}, "outward": {"no_single_barrier_or_rate": "In rev-vdW-DF2 on the structures' mesh, the route passes a minimum 0.24 eV under this state, at a depth of 1.8 Å, from which it has to climb 0.27 eV. That minimum would hold the atom, and the top's height wouldn't give the time that this way takes.", "top_over_this_state_eV": {"rev-vdW-DF2": 0.05, "RPBE": 0.04, "BEEF-vdW": 0.05, "r²SCAN+rVV10": 0.11, "range": "0.07 eV, of values near zero"}}, "top_in_rev-vdW-DF2": {"depth_Å": 1.21, "height_over_the_clean_face's_outermost_atoms_Å": -1.76, "nearest_neighbours_Å": {"Si": [2.2, 2.33, 2.36], "Mo": [2.31]}, "bader_charge_e": -1.24, "largest_move_of_a_film_atom_Å": 1.69, "strain_energy_of_the_film_without_its_guests_on_the_structures_mesh_eV": 3.79, "wavenumbers_cm-1": "254 417", "it_and_its_neighbours_Å": "S 0.00 0.00 -1.76; Si 0.30 1.87 -2.88; Mo 0.53 -1.56 -0.14; Si -1.63 -0.38 -3.39; Si -1.41 1.23 -0.32"}, "minima_on_its_two_sides_in_rev-vdW-DF2": {"outer": {"is": "with one of the film's atoms moved by over 1.5 Å", "depth_Å": -1.0, "eV_against_the_top_on_the_structures_mesh": -1.76}, "inner": {"is": "with one of the film's atoms moved by over 1.5 Å", "depth_Å": 1.77, "eV_against_the_top_on_the_structures_mesh": -0.27}}}, "from the shallow state to the deep state": "Unknown, which doesn't show that it's high. The search hadn't ended after 170 DFT calculations."}, "doubts": ["Some of these results are doubtful; see the notes after them."], "notes_on_the_results": {"doubts": ["The shallow state has one of the film's atoms 1.3 Å off its site, so its energy includes that rearrangement.", "The shallow state isn't the lowest that was found. A structure with one of the film's atoms moved by over 1.5 Å lies 3.43 eV lower, in rev-vdW-DF2 on the structures' mesh, and such structures weren't sought for themselves.", "The deep state isn't the lowest that was found. A structure with one of the film's atoms moved by over 1.5 Å lies 4.75 eV lower, in rev-vdW-DF2 on the structures' mesh, and such structures weren't sought for themselves.", "The top before the shallow state has a minimum on its inner side that lies 0.24 eV under that side's state, so the barrier from there is that much higher."]}, "run_times": ["rev-vdW-DF2 single points on a crystal at several volumes in VASP (9 atoms): 502 s on 16 vCPUs (Intel Xeon).", "RPBE single points on a crystal at several volumes in VASP (9 atoms): 166 s on 16 vCPUs (Intel Xeon).", "BEEF-vdW single points on a crystal at several volumes in VASP (9 atoms): 733 s on 16 vCPUs (AMD EPYC).", "r²SCAN+rVV10 single points on a crystal at several volumes in VASP (9 atoms): 584 s on 16 vCPUs (AMD EPYC).", "a search with the learned potential PET-MAD, 8 runs (58 to 59 atoms): 23 to 7,820 s each on 16 vCPUs (AMD EPYC, Intel Xeon).", "rev-vdW-DF2 relaxation of a slab in VASP, with the learned potential PET-MAD choosing the steps, 17 runs (58 to 59 atoms): 278 to 3,427 s each on 16 vCPUs (AMD EPYC, Intel Xeon).", "rev-vdW-DF2 single point on a slab in VASP, with Bader's charges by critic2, 8 runs (58 to 59 atoms): 305 to 560 s each on 16 vCPUs (AMD EPYC, Intel Xeon).", "RPBE, BEEF-vdW and r²SCAN+rVV10 single points on a slab in VASP, 8 runs (58 to 59 atoms): 1,668 to 2,218 s each on 16 vCPUs (AMD EPYC, Intel Xeon).", "rev-vdW-DF2 test for spin in VASP (58 atoms): 1,044 s on 16 vCPUs (AMD EPYC).", "rev-vdW-DF2 test for spin, force constants of a guest, and single point without it in VASP, 7 runs (59 atoms): 1,309 to 2,306 s each on 16 vCPUs (AMD EPYC).", "rev-vdW-DF2 search for a saddle in VASP, with the learned potential PET-MAD choosing the steps, 9 runs (59 atoms): 806 to 2,538 s each on 16 vCPUs (AMD EPYC, Intel Xeon).", "rev-vdW-DF2 relaxations from a saddle's two sides in VASP, with the learned potential PET-MAD choosing the steps, 4 runs (59 atoms): 2,066 to 4,475 s each on 16 vCPUs (AMD EPYC).", "rev-vdW-DF2 band between two minima in VASP, with the learned potential PET-MAD choosing the steps, 2 runs (59 atoms): 7,956 to 16,183 s each on 32 vCPUs (AMD EPYC, Intel Xeon).", "rev-vdW-DF2 relaxation of a molecule, and its single points in four functionals, in VASP, 2 runs (2 to 3 atoms): 132 to 206 s each on 16 vCPUs (AMD EPYC)."]}